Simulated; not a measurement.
{"formula": "ZnInGaO4", "crystal": "ordered InGaZnO4", "space_group": "R3m", "property": "how much a point defect lowers the lattice thermal conductivity", "of": {"defect": "Br on O's site", "site": "3a (0, 0, 0.3548)", "charge": 1, "unpaired_electrons": 0, "guest's_distance_from_that_site_in_r²SCAN_Å": 0.34, "masses_amu": {"Br": 79.9, "O": 16.0}, "1e20_per_cm3_as_percent_of_the_atoms": 0.12}, "series": ["Defects on O's site in ordered InGaZnO4, at a charge of +1, as scatterers of heat", "Br on O's site in ordered InGaZnO4, at each charge, as a scatterer of heat", "Br on O's site in different crystals, at a charge of +1, as a scatterer of heat"], "method": {"programs": "VASP 6.6.1 for the forces, phono3py 4.13 for three-phonon scattering and the Boltzmann equation, FourPhonon 1.3 for four-phonon scattering, and our own scripts for the sum over the three lowest branches, isotope scattering (by Tamura's formula), relaxations, force constants and T-matrix", "steps": ["The defect's spin and starting structure were taken from a separate search of ours in VASP, among several structures. By that search's energies in r²SCAN, set against HSE06's band edges, this is its stable charge for Fermi levels from 0 to 3 eV above the valence-band top, in a gap of 3.03 eV.", "It was relaxed in r²SCAN in supercells of 63 and 175 sites, and from r²SCAN's structure in HSE06 and in PBEsol in 63, each at that method's own lattice constants, in a uniform background charge. Its distances and stretching constants are given for the large supercell in r²SCAN, and for the small one in the other two.", "In each of those, force constants were calculated for the guest and its first neighbours, and for any far-moved or spin-bearing atoms and their neighbours, by moves of ±0.02 Å, with symmetry used for equivalent atoms. HSE06 and PBEsol take the change from the small supercell to the large one from r²SCAN. Further out, to about 9 Å, the change in the force constants comes from the defect's strain and the pure crystal's third-order constants.", "Each phonon's rate of scattering is the T-matrix's, which holds to all orders for one defect in an endless crystal (after Mingo and others, 2010). It's averaged over the defect's orientations, multiplied by the concentration, and added to the phonon's other rates. A rate that is given for a frequency is a weighted mean over the phonons within about 12% of it, each scaled to it as the fourth power (or within about 20% and as the square, for the pure crystal's). So near a sharp resonance it can be far from the rate at that very frequency. Mass and bonds interfere, so their separate parts don't add up to the whole. A resonance here is a frequency at which one scattering channel's phase shift rises through an odd multiple of π/2, where that channel scatters as strongly as it can. It may be sharp or very broad, and is counted only if the shift goes on by at least 0.1π before it falls back. The shifts are found with the crystal's spectrum smoothed over about 0.2% of its highest frequency, so a resonance that needs a sharper feature of that spectrum, such as a flat band's edge, isn't counted. In 200 tests on coarser grids of frequencies and wavevectors, 96% gave the same result within 3%. In the others the lowest resonance moved by up to 60%, or was found on only one grid.", "The pure crystal was relaxed in each method, at 0 K and with no thermal expansion. HSE06's was relaxed in r²SCAN with the hybrid's change in the forces and stress added, as found in a supercell of 63 atoms.", "Its harmonic force constants come from moving each atom by ±0.02 Å, in r²SCAN in a supercell of 224 atoms. HSE06's and PBEsol's are those, plus the method's own difference from r²SCAN in 63 atoms. Each supercell has one k-point, away from Γ, and a cutoff of 420 eV. The dipoles' long-range part has VASP's Born charges in PBEsol, and the electronic permittivity in r²SCAN from our DFT code. It's multiplied by 1.07 in HSE06 and 0.89 in PBEsol, as fitted to their distant force constants.", "Its third- and fourth-order constants were fitted to the forces in small, randomly shaken supercells, in r²SCAN and in PBEsol. HSE06 has no fit of its own. It takes r²SCAN's, with the third order multiplied by 0.97, the ratio of the two methods' cubic forces in one shaken supercell.", "The conductivity is the lattice's alone, with three-phonon, four-phonon and natural isotope scattering, and is a mean over directions unless one is named. Relaxation times were summed over a mesh of 4,761 wavevectors, except in the three lowest branches, which our own script summed over 6,000 distinct ones that crowd towards Γ. There the three- and four-phonon rates are interpolated, with the three-phonon ones near Γ calculated on meshes two and four times as fine. For longer waves than were calculated, both are taken to fall as the square of the frequency. What the full solution of the Boltzmann equation adds to the relaxation times' result was taken from a mesh of 729 wavevectors, and the tunnelling between branches was added."], "known_error": "This method missed our pass mark against measurements at 300 K. For 11 impurities that give few free carriers, r²SCAN's added thermal resistivity is typically off by a factor of 1.6, either way, where the mark was 1.5. The worst three are off by 2.5 to 3, and the conductivity itself typically by 22%. Of 21 pairs of their samples that differ clearly, 15 are in the right order. A twelfth impurity gave no result. No oxide is in that check. It's much worse for dopants that give free carriers. For five in Si, 3C-SiC and GaN, the measured added resistivity is typically four times r²SCAN's, and can be far more, probably because the carriers' own scattering is left out. So these values aren't those of a crystal with that many free carriers. The change in the force constants is cut off beyond the nearest atoms, in every method alike. Against r²SCAN's own forces for a frozen sound wave, on ten dopants, that put the bonds' part of the scattering off by about 10% in the middle of the acoustic band, and by a typical factor of 1.5 (2.7 at worst) at the lowest frequencies tested, either way. Against published calculations of 12 defects, r²SCAN's added resistivity is within 40% for nine. For three shallow dopants it's about two to four times smaller than theirs, which we haven't explained."}, "results": {"r²SCAN": {"mean_conductivity_at_300_K_without_free_carriers_W_per_m_K": {"pure": 24.6, "1e17 per cm³": 24.6, "1e18 per cm³": 24.5, "1e19 per cm³": 23.5, "1e20 per cm³": 19.2, "1e21 per cm³": 12.1}, "defects_per_cm3_that_lower_it_by": {"a tenth": 2.7e+19, "half": 9.3e+20}, "with_1e20_defects_per_cm3": {"fall_at_300_K_percent": 22, "added_thermal_resistivity_at_300_K_m_K_per_kW": 11, "conductivity_at_300_K_with_part_of_the_scattering_W_per_m_K": {"the change of mass alone": 22.8, "the change of the bonds alone": 20.7}, "other_conductivities_W_per_m_K": {"across c, at 300 K": {"pure": 27.8, "with_defects": 21.1}, "along c, at 300 K": {"pure": 18.2, "with_defects": 15.5}, "at 200 K": {"pure": 43.5, "with_defects": 30.8}, "at 400 K": {"pure": 17.2, "with_defects": 14.2}, "at 600 K": {"pure": 10.6, "with_defects": 9.27}, "with boundaries that limit free paths to 20 nm, at 300 K": {"pure": 5.76, "with_defects": 4.85}, "with boundaries that limit free paths to 100 nm, at 300 K": {"pure": 10.4, "with_defects": 7.81}, "with boundaries that limit free paths to 1000 nm, at 300 K": {"pure": 17.0, "with_defects": 12.3}}, "below_which_half_of_the_heat_is_carried_by_relaxation_times_at_300_K": {"frequency_THz": {"pure": 1.7}, "free_path_nm": {"pure": 180}}, "mean_scattering_rates_of_phonons_at_300_K_per_ns": {"0.5 THz": {"by_the_defects": 0.011, "by_their_mass_alone": 0.0051, "by_their_bonds_alone": 0.0052, "in_the_pure_crystal": 1.8}, "1 THz": {"by_the_defects": 0.31, "by_their_mass_alone": 0.089, "by_their_bonds_alone": 0.13, "in_the_pure_crystal": 8.0}, "1.5 THz": {"by_the_defects": 4.6, "by_their_mass_alone": 0.56, "by_their_bonds_alone": 1.5, "in_the_pure_crystal": 21}, "2 THz": {"by_the_defects": 130, "by_their_mass_alone": 2.3, "by_their_bonds_alone": 22, "in_the_pure_crystal": 37}, "3 THz": {"by_the_defects": 63, "by_their_mass_alone": 14, "by_their_bonds_alone": 60, "in_the_pure_crystal": 130}, "4 THz": {"by_the_defects": 77, "by_their_mass_alone": 27, "by_their_bonds_alone": 62, "in_the_pure_crystal": 170}}}, "lowest_resonance": {"frequency_THz": 2.1}, "the_guest's_neighbours": [{"to": "3 Zn", "distance_Å": 2.45, "stretching_constant_eV_per_Å2": 3.8}, {"to": "1 Ga", "distance_Å": 2.56, "stretching_constant_eV_per_Å2": 2.3}], "O's_neighbours_in_the_pure_crystal": [{"to": "1 Ga", "distance_Å": 1.97, "stretching_constant_eV_per_Å2": 5.3}, {"to": "3 Zn", "distance_Å": 2.0}], "principal_stiffnesses_against_moving_that_atom_alone_eV_per_Å2": {"Br": [8.8, 9.4, 9.4], "O in the pure crystal": [13.2, 13.2, 13.5]}}, "HSE06": {"mean_conductivity_at_300_K_without_free_carriers_W_per_m_K": {"pure": 25.5, "1e17 per cm³": 25.5, "1e18 per cm³": 25.3, "1e19 per cm³": 24.3, "1e20 per cm³": 19.8, "1e21 per cm³": 12.6}, "defects_per_cm3_that_lower_it_by": {"a tenth": 2.6e+19, "half": 9.5e+20}, "with_1e20_defects_per_cm3": {"fall_at_300_K_percent": 22, "added_thermal_resistivity_at_300_K_m_K_per_kW": 11, "conductivity_at_300_K_with_part_of_the_scattering_W_per_m_K": {"the change of mass alone": 23.6, "the change of the bonds alone": 21.3}, "other_conductivities_W_per_m_K": {"across c, at 300 K": {"pure": 28.7, "with_defects": 21.6}, "along c, at 300 K": {"pure": 19.1, "with_defects": 16.2}, "at 200 K": {"pure": 44.8, "with_defects": 31.6}, "at 400 K": {"pure": 17.8, "with_defects": 14.5}, "at 600 K": {"pure": 11.0, "with_defects": 9.56}, "with boundaries that limit free paths to 20 nm, at 300 K": {"pure": 5.88, "with_defects": 4.92}, "with boundaries that limit free paths to 100 nm, at 300 K": {"pure": 10.7, "with_defects": 7.94}, "with boundaries that limit free paths to 1000 nm, at 300 K": {"pure": 17.4, "with_defects": 12.5}}, "below_which_half_of_the_heat_is_carried_by_relaxation_times_at_300_K": {"frequency_THz": {"pure": 1.7}, "free_path_nm": {"pure": 180}}, "mean_scattering_rates_of_phonons_at_300_K_per_ns": {"0.5 THz": {"by_the_defects": 0.011, "by_their_mass_alone": 0.0048, "by_their_bonds_alone": 0.0052, "in_the_pure_crystal": 1.7}, "1 THz": {"by_the_defects": 0.27, "by_their_mass_alone": 0.082, "by_their_bonds_alone": 0.12, "in_the_pure_crystal": 8.2}, "1.5 THz": {"by_the_defects": 3.7, "by_their_mass_alone": 0.49, "by_their_bonds_alone": 1.3, "in_the_pure_crystal": 20}, "2 THz": {"by_the_defects": 96, "by_their_mass_alone": 1.8, "by_their_bonds_alone": 13, "in_the_pure_crystal": 35}, "3 THz": {"by_the_defects": 59, "by_their_mass_alone": 10, "by_their_bonds_alone": 57, "in_the_pure_crystal": 120}, "4 THz": {"by_the_defects": 83, "by_their_mass_alone": 28, "by_their_bonds_alone": 64, "in_the_pure_crystal": 170}}}, "lowest_resonance": {"frequency_THz": 2.1}, "the_guest's_neighbours": [{"to": "3 Zn"}, {"to": "1 Ga"}], "O's_neighbours_in_the_pure_crystal": [{"to": "1 Ga", "distance_Å": 1.97, "stretching_constant_eV_per_Å2": 4.7}, {"to": "3 Zn", "distance_Å": 2.0}], "principal_stiffnesses_against_moving_that_atom_alone_eV_per_Å2": {"Br": [8.4, 10.0, 10.1], "O in the pure crystal": [13.5, 13.5, 13.7]}}, "PBEsol": {"mean_conductivity_at_300_K_without_free_carriers_W_per_m_K": {"pure": 23.3, "1e17 per cm³": 23.3, "1e18 per cm³": 23.2, "1e19 per cm³": 22.3, "1e20 per cm³": 18.3, "1e21 per cm³": 11.5}, "defects_per_cm3_that_lower_it_by": {"a tenth": 2.8e+19, "half": 9.5e+20}, "with_1e20_defects_per_cm3": {"fall_at_300_K_percent": 22, "added_thermal_resistivity_at_300_K_m_K_per_kW": 12, "conductivity_at_300_K_with_part_of_the_scattering_W_per_m_K": {"the change of mass alone": 21.6, "the change of the bonds alone": 19.7}, "other_conductivities_W_per_m_K": {"across c, at 300 K": {"pure": 26.2, "with_defects": 20.0}, "along c, at 300 K": {"pure": 17.5, "with_defects": 14.9}, "at 200 K": {"pure": 41.0, "with_defects": 29.2}, "at 400 K": {"pure": 16.3, "with_defects": 13.5}, "at 600 K": {"pure": 10.2, "with_defects": 8.9}, "with boundaries that limit free paths to 20 nm, at 300 K": {"pure": 5.48, "with_defects": 4.62}, "with boundaries that limit free paths to 100 nm, at 300 K": {"pure": 9.81, "with_defects": 7.43}, "with boundaries that limit free paths to 1000 nm, at 300 K": {"pure": 16.0, "with_defects": 11.7}}, "below_which_half_of_the_heat_is_carried_by_relaxation_times_at_300_K": {"frequency_THz": {"pure": 1.6}, "free_path_nm": {"pure": 190}}, "mean_scattering_rates_of_phonons_at_300_K_per_ns": {"0.5 THz": {"by_the_defects": 0.014, "by_their_mass_alone": 0.0056, "by_their_bonds_alone": 0.0072, "in_the_pure_crystal": 1.9}, "1 THz": {"by_the_defects": 0.4, "by_their_mass_alone": 0.098, "by_their_bonds_alone": 0.17, "in_the_pure_crystal": 8.4}, "1.5 THz": {"by_the_defects": 6.1, "by_their_mass_alone": 0.61, "by_their_bonds_alone": 1.8, "in_the_pure_crystal": 22}, "2 THz": {"by_the_defects": 140, "by_their_bonds_alone": 35, "in_the_pure_crystal": 40}, "3 THz": {"by_the_defects": 65, "by_their_mass_alone": 20, "by_their_bonds_alone": 64, "in_the_pure_crystal": 120}, "4 THz": {"by_the_defects": 70, "by_their_mass_alone": 24, "by_their_bonds_alone": 58, "in_the_pure_crystal": 190}}}, "lowest_resonance": {"frequency_THz": 2.0}, "the_guest's_neighbours": [{"to": "3 Zn"}, {"to": "1 Ga", "stretching_constant_eV_per_Å2": 3.0}], "O's_neighbours_in_the_pure_crystal": [{"to": "1 Ga", "distance_Å": 1.97, "stretching_constant_eV_per_Å2": 4.8}, {"to": "3 Zn", "distance_Å": 2.0, "stretching_constant_eV_per_Å2": 4.7}], "principal_stiffnesses_against_moving_that_atom_alone_eV_per_Å2": {"Br": [8.1, 9.1, 9.1], "O in the pure crystal": [12.5, 12.5, 12.8]}}}, "structure": {"host": {"cell_in_Å": {"r²SCAN": {"a": 3.317, "c": 25.809}, "HSE06": {"a": 3.313, "c": 25.837}, "PBEsol": {"a": 3.317, "c": 25.791}}, "sites_in_r²SCAN": [["Zn", "3a", 0.0, 0.0, -0.0004], ["In", "3a", 0.0, 0.0, 0.2153], ["Ga", "3a", 0.0, 0.0, 0.4313], ["O", "3a", 0.0, 0.0, 0.0973], ["O", "3a", 0.0, 0.0, 0.3548], ["O", "3a", 0.0, 0.0, 0.507], ["O", "3a", 0.0, 0.0, 0.9232]], "starting_structure": "a calculated one from the Materials Project"}, "the_guest's_place_in_r²SCAN_as_fractions_of_the_cell": [0.0, 0.0, 0.342], "nearby_atoms_in_r²SCAN_in_Å_from_the_guest_with_x_along_a_and_y_in_the_plane_of_a_and_b": [["Br", 0.0, 0.0, 0.0], ["Zn", -2.09, 1.21, -0.42], ["Zn", 0.0, -2.41, -0.42], ["Zn", 2.09, 1.21, -0.42], ["Ga", 0.0, 0.0, 2.56], ["O", -1.63, 0.94, 2.31], ["O", 0.0, -1.88, 2.31], ["O", 1.63, 0.94, 2.31], ["O", -1.72, 0.99, -2.31], ["O", 0.0, -1.98, -2.31], ["O", 1.72, 0.99, -2.31], ["In", 0.0, 0.0, -3.3], ["O", 1.69, -2.94, 0.34], ["O", 1.7, 2.93, 0.34], ["O", -1.7, 2.93, 0.34], ["O", 3.39, 0.01, 0.34], ["O", -3.39, 0.01, 0.34], ["O", -1.68, -2.94, 0.34]]}, "notes": {"on all the methods": ["These values are for this defect alone, spread at random, with no clusters or precipitates. The higher concentrations may be far more than the crystal can dissolve.", "A charged defect comes with free carriers or with other defects that balance its charge, and their own scattering is left out, as is any heat that carriers conduct. For a shallow dopant, the free carriers can scatter more than the dopant does.", "The charge's pull on the ions is included only within the supercell. In 16 tests in r²SCAN, carrying it on to 11 Å by Coulomb's law typically raised the added resistivity by about 10% (from −4 to +21%), so it's probably a little low here, unless other charges screen that pull. The rates at the lowest frequencies typically rose by half, and at most nearly threefold, while some others fell. In 56 more tests it moved the lowest resonance by over 10% in about a tenth, and at most by a factor of two.", "In r²SCAN the defect has less symmetry in the small supercell than in the large one. So where HSE06 and PBEsol split neighbours or stiffnesses that are alike in r²SCAN, that's probably their small supercell's doing.", "Spin–orbit coupling is left out.", "In r²SCAN, the added resistivity at 1e20 per cm³ changes by 0.18% without the finest mesh of wavevectors, by relaxation times.", "The real material's atoms are disordered, which scatters phonons strongly. This ordered model conducts much better, so a defect lowers its conductivity by a larger share.", "The pure crystal's own force constants and scattering rates were calculated once beforehand, in 1,491 core-hours, which the runs below leave out.", "VASP prints its BRMIX warning once in a charged cell's first, rough run, since that starts from neutral atoms' density. That one is harmless."]}, "run_times": ["r²SCAN relaxation in VASP (63 atoms): 909 s on 16 vCPUs (Intel Xeon).", "r²SCAN force constants in VASP, 3 runs (63 atoms): 815 to 4,053 s each on 16 vCPUs (AMD EPYC).", "the change in the force constants, and the supercell's stability, 4 runs: 2 to 3 s each on 4 vCPUs (AMD EPYC).", "r²SCAN relaxation in VASP, 2 runs (175 atoms): 628 to 1,739 s each on 32 vCPUs (AMD EPYC).", "r²SCAN force constants in VASP, 6 runs (175 atoms): 2,399 to 4,578 s each on 32 vCPUs (AMD EPYC, Intel Xeon).", "the T-matrix, and the Boltzmann equation in phono3py, 3 runs: 196 to 304 s each on 16 vCPUs (AMD EPYC, Intel Xeon).", "the scattering's phase shifts, for any resonances, 3 runs: 65 to 85 s each on 16 vCPUs (Intel Xeon).", "HSE06 relaxation in VASP (63 atoms): 1,531 s on 16 vCPUs (Intel Xeon).", "HSE06 force constants in VASP, 11 runs (63 atoms): 1,512 to 2,950 s each on 16 vCPUs (AMD EPYC, Intel Xeon).", "PBEsol relaxation in VASP (63 atoms): 153 s on 16 vCPUs (AMD EPYC).", "PBEsol force constants in VASP (63 atoms): 2,943 s on 16 vCPUs (AMD EPYC)."]}